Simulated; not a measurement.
{"formula": "Rb3KTl2F6", "space_group": "C2/m", "property": "electric field gradients and quadrupole couplings", "method": {"name": "r²SCAN", "program": "dft", "known_error": "In our tests on 74 crystals, 83 quadrupole couplings of various elements lay typically 10% from the measured ones, and within 25% four times in five, though small ones can be far off."}, "notes": ["The gradients are for atoms at rest. Vzz is the tensor's principal value of largest size. A coupling is the size of eQVzz/h, for the isotope's tabulated quadrupole moment Q (Stone, IAEA, INDC(NDS)-0833, 2021). A site's number counts its element's sites in the structure's order.", "Spin–orbit coupling is left out, which can move the gradients at and beside Tl. In our tests it moved some heavy elements' by next to nothing, and Bi's in Bi₂Se₃ by over half.", "We haven't compared a gradient at Tl with measurement, so the known error doesn't cover it.", "The remaining notes are on the crystal's structure and ground state.", "Without spin–orbit coupling, the gap in r²SCAN of a halide of Tl or Pb is typically about 10% too narrow.", "With spin–orbit coupling a gap in r²SCAN is usually too narrow, so it needn't be nearer the real one than the gap without."], "structure": {"cell": {"a": 6.811, "b": 11.788, "c": 6.817, "beta": 109.48}, "sites": [["Rb", "2a", 0, 0, 0], ["Rb", "4g", 0, 0.3313, 0], ["K", "2d", 0, 0.5, 0.5], ["Tl", "4h", 0, 0.1659, 0.5], ["F", "4i", 0.2571, 0, 0.7453], ["F", "8j", 0.2434, 0.3377, 0.7437]], "relaxed_in": "r²SCAN", "starting_structure": "a calculated one from the Alexandria database"}, "values": {"sites": {"Rb1": {"Vzz_1e21_V_per_m2": -2.09, "asymmetry": 0.27, "isotope": "87Rb", "quadrupole_coupling_size_MHz": 6.73, "highest_NQR_line_MHz": 3.41}, "Rb2": {"Vzz_1e21_V_per_m2": -1.7, "asymmetry": 0.08, "isotope": "87Rb", "quadrupole_coupling_size_MHz": 5.5, "highest_NQR_line_MHz": 2.75}, "K": {"Vzz_1e21_V_per_m2": 0.34, "asymmetry": 0.36, "Vzz_axis": "at 57° to its shortest bond (to F)", "isotope": "39K", "quadrupole_coupling_size_MHz": 0.489, "highest_NQR_line_MHz": 0.25}, "Tl": {"Vzz_1e21_V_per_m2": 2.2, "asymmetry": 0.01}, "F1": {"Vzz_1e21_V_per_m2": -0.73, "asymmetry": 0.1}, "F2": {"Vzz_1e21_V_per_m2": -0.73, "asymmetry": 0.11}}}, "ground_state": {"method": "r²SCAN", "program": "dft", "energy_above_hull_meV_per_atom": 20, "magnetic_order": "none"}, "run_times": {"this_property": ["r²SCAN single point with electric field gradients (12 atoms, 160 k-points): 27 s on 4 vCPUs (Intel Xeon)."]}}